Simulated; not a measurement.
{"formula": "MnFe3Sb2(PO4)6", "space_group": "P1", "property": "band gap", "method": {"name": "HSE06, without phonons or spin–orbit coupling, but for the values that name the coupling", "program": "dft", "known_error": "In our tests on 44 magnetic insulators of 3d metals, HSE06 missed the measured gap, mostly an edge of absorption, by 0.7 eV on average, and was usually too wide."}, "notes": ["The least direct gap is taken within one spin.", "HSE06's band edges were sought on its k-mesh, at points where the ground state's bands lie at or near their edges, and where its own levels pointed to a narrower gap. So a place that symmetry doesn't fix is usually taken from those bands, and is only rough.", "Excitations within a partly filled d shell can absorb light far below this gap.", "That is with the moments along c, and is only an estimate, since a magnet's band edges may be other states in the two methods.", "Coordinates of k are in the reciprocal axes of the conventional cell.", "The remaining notes are on the crystal's structure and ground state.", "r²SCAN+U can choose the wrong magnetic order, or give one to a crystal that really has none.", "With a U, an order of the d orbitals can distort a crystal far more than it really does."], "caution": "The crystal's structure or ground state is in some doubt; see the notes after the results.", "values": {"band_gap_eV": 3.42, "gap_type": "indirect", "valence_top_at": "near k = (0.28, −0.54, 0.06)", "conduction_bottom_at": "Γ", "least_direct_gap_eV": 3.46, "least_direct_gap_at": "zone-boundary point k = (0, 0.5, 0)", "band_gap_with_spin_orbit_eV": 3.42, "sizes_of_the_largest_moments_within_atomic_spheres_μB": {"Fe": 4.1, "Mn": 3.3, "O": 0.12}}, "structure": {"cell": {"a": 8.44, "b": 8.542, "c": 8.697, "alpha": 115.45, "beta": 90.6, "gamma": 119.53}, "sites": [["Mn", "1a", 0, 0, 0], ["Fe", "1a", 0.1501, 0.2968, 0.5564], ["Fe", "1a", 0.4786, 0.9349, 0.479], ["Fe", "1a", 0.6917, 0.3597, 0.0641], ["Sb", "1a", 0.2927, 0.5882, 0.9802], ["Sb", "1a", 0.8085, 0.6156, 0.4831], ["P", "1a", 0.0842, 0.4592, 0.2875], ["P", "1a", 0.3033, 0.1636, 0.8041], ["P", "1a", 0.3828, 0.1734, 0.3101], ["P", "1a", 0.5959, 0.8796, 0.8093], ["P", "1a", 0.7859, 0.8506, 0.2721], ["P", "1a", 0.8615, 0.4059, 0.7401], ["O", "1a", 0.0705, 0.3101, 0.1025], ["O", "1a", 0.0764, 0.4716, 0.759], ["O", "1a", 0.1112, 0.4058, 0.4263], ["O", "1a", 0.1311, 0.9944, 0.8208], ["O", "1a", 0.2133, 0.0606, 0.1525], ["O", "1a", 0.2288, 0.6815, 0.3379], ["O", "1a", 0.2415, 0.3055, 0.7831], ["O", "1a", 0.3588, 0.2949, 0.4878], ["O", "1a", 0.3608, 0.0681, 0.6457], ["O", "1a", 0.4313, 0.0254, 0.3113], ["O", "1a", 0.4562, 0.6964, 0.8416], ["O", "1a", 0.4616, 0.3233, 0.9779], ["O", "1a", 0.5123, 0.8153, 0.6214], ["O", "1a", 0.5616, 0.3522, 0.2956], ["O", "1a", 0.5906, 0.8083, 0.2885], ["O", "1a", 0.6155, 0.0776, 0.9509], ["O", "1a", 0.7354, 0.1777, 0.6114], ["O", "1a", 0.7867, 0.8971, 0.82], ["O", "1a", 0.7884, 0.6583, 0.2397], ["O", "1a", 0.8268, 0.8974, 0.1216], ["O", "1a", 0.8358, 0.5321, 0.671], ["O", "1a", 0.8459, 0.469, 0.9289], ["O", "1a", 0.8859, 0.4386, 0.2844], ["O", "1a", 0.9434, 0.0236, 0.4481]], "relaxed_in": "r²SCAN+U (U = 1.7 eV on Mn and 2.5 eV on Fe)", "starting_structure": "a calculated one from the Materials Project"}, "ground_state": {"method": "r²SCAN+U", "program": "dft", "energy_above_hull_meV_per_atom": 57, "band_gap_eV": 2.0, "band_gap_with_spin_orbit_eV": 2.0, "magnetic_order": "ferrimagnetic", "kind_of_order_is_decided_in_this_method": false}, "notes_on_the_results": {"notes": ["Both edges belong to the minority spin.", "Spin–orbit coupling doesn't change the gap in r²SCAN+U on this structure, and so is taken not to change HSE06's.", "The remaining notes are on the crystal's structure and ground state.", "The crystal's relaxation began in space group R3 with 36 atoms in the primitive cell, and didn't keep that symmetry.", "The magnetic order is undecided, since the lowest states are too close to rank with confidence."]}, "run_times": {"this_property": ["HSE06 single point with band energies (36 atoms, 3×3×3 k-mesh, bands at 9 k-points, spin-polarised): 1.9 min on 32 vCPUs (AMD EPYC)."]}}